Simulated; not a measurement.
{"formula": "Zn3P2S8", "space_group": "P-4n2", "property": "relaxed structure and ground state", "method": {"name": "vdW-DF3-opt2", "program": "VASP 6.6.1", "in_general": "The crystal is relaxed with density functional theory in VASP, a plane-wave PAW code, using vdW-DF3-opt2, a nonlocal van der Waals functional, with spin. DFT starts from a learned potential's guess (PET-MAD or PET-OMat) where that lies near the starting structure, and from the starting structure too where the guess goes far. A few collinear magnetic orders are tried wherever a moment survives, and the relaxation keeps the starting symmetry unless such an order lowers it. All this is at 0 K, for perfectly ordered crystals, without zero-point energy, spin–orbit coupling or a Hubbard U. VASP gives the energies, forces and stresses, and our own optimiser moves the atoms and the cell, with the stress corrected for the finite cutoff."}, "structure": {"cell": {"a": 7.731, "c": 9.138}, "sites": [["Zn", "2a", 0, 0, 0], ["Zn", "4h", 0, 0.5, 0.0154], ["P", "4f", 0.2436, 0.2564, 0.25], ["S", "8i", 0.015, 0.7479, 0.8587], ["S", "8i", 0.0286, 0.2323, 0.3762]], "relaxed_in": "vdW-DF3-opt2", "starting_structure": "a measured one from the Crystallography Open Database", "before_relaxation": {"space_group": "P-4n2", "cell": {"a": 7.823, "c": 9.053}, "sites": [["Zn", "2a", 0, 0, 0], ["Zn", "4h", 0, 0.5, 0.0191], ["P", "4f", 0.2446, 0.2554, 0.25], ["S", "8i", 0.0216, 0.747, 0.8615], ["S", "8i", 0.0325, 0.234, 0.374]]}}, "values": {"volume_Å3_per_atom": 21.01, "density_g_per_cm3": 3.13, "formation_energy_eV_per_atom": -0.495, "band_gap_eV": 2.21, "least_direct_gap_eV": 2.21, "magnetic_order": "none"}, "measured": ["Measured at an unlisted temperature: a = 7.823 Å and c = 9.053 Å (Jörgens et al., Zeitschrift für anorganische und allgemeine Chemie 628, 1765, 2002; COD 1531661). The relaxed volume is 1.4% smaller. In the measured cell, the relaxed fractional coordinates put every atom within 0.06 Å of its measured place."], "notes_on_the_results": {"notes": ["Relaxed Zn₃P₂S₈: space group P-4n2, 26 atoms in the primitive cell, 21.01 Å³ per atom, 3.13 g/cm³", "Neighbours: Zn1 has 4 S at 2.34 Å [ZnS₄ tetrahedron]. Zn2 has 4 S (2 at 2.31 and 2 at 2.39 Å) [ZnS₄ tetrahedron, angles 103 to 129°]. P has 4 S (2 at 2.03 and 2 at 2.12 Å). S1 has 1 P at 2.12 Å and 2 Zn at 2.34 and 2.39 Å. S2 has 1 P at 2.03 Å and 1 Zn at 2.31 Å (P–S–Zn 104°). The shortest Zn–Zn distance is 3.87 Å.", "Formation energy: −0.495 eV per atom, from hcp Zn (space group P6_3/mmc), black P (space group Cmce; measured enthalpies usually start from red P or else from white P, which lies higher) and orthorhombic S₈ (space group Fddd).", "Magnetism: no moments survive from a start with parallel spins.", "Band gap (vdW-DF3-opt2): 2.21 eV, direct, at Γ."]}, "run_times": {"this_calculation": ["The learned potential PET-MAD, first guess at the structure, which DFT may not use (26 atoms): 10 s on 4 vCPUs (AMD EPYC).", "VASP, vdW-DF3-opt2 single point, 2 runs (26 atoms): 52 s (8 k-points, spin-polarised, light settings) and 1.9 min (36 k-points) on 32 vCPUs.", "The learned potential PET-OMat, finite-difference Hessian to precondition DFT's relaxation (26 atoms): 11 s on 4 vCPUs (AMD EPYC).", "VASP, vdW-DF3-opt2 relaxation (26 atoms, 8 k-points, 4 steps): 2.2 min on 32 vCPUs (AMD EPYC).", "VASP, vdW-DF3-opt2 single point with band energies (26 atoms, 3×3×3 k-mesh, bands at 32 k-points): 2.9 min on 32 vCPUs (Intel Xeon).", "Together these used 4.2 vCPU-hours."]}}